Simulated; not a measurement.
{"formula": "Ba2TiSi2O8", "space_group": "P4bm", "property": "point defect", "of": {"defect": "interstitial O"}, "method": {"name": "HSE06 supercell at one k-point, with the atoms held where r²SCAN left them after a search in PBEsol, and corrected for its size", "program": "VASP 6.6.1, with our DFT code for the band gap and the permittivities, and pydefect 0.10.1 for the correction"}, "notes": ["Charges from +2 to −2 were calculated, in a supercell of 52 atoms whose images lie 10.0 Å apart. There, at one mean-value k-point, away from Γ, VASP relaxed 18 defect structures with PBEsol, and then, with r²SCAN, the best at each charge that the defect held. A relaxation stops, often at its first step in the second functional, once it is predicted to gain under 4 meV more in the first or 8 meV in the second, and that gain is counted. One that runs out of steps may have up to 50 meV left. The size correction (after Kumagai and Oba) uses a static permittivity of 8.1 to 16.4 by axis.", "Each charge's spin was chosen at a k-point that splits degenerate levels, and in PBEsol unless another came close there, so a higher one may be the true one. Only its likeliest places were calculated, so a lower one may have been missed. Only the nearest neighbours are listed, so longer bonds may be left out.", "In such a compound of Ti, HSE06's gap may be too wide as well as too narrow, and the levels' depths err with it.", "The remaining notes are on the crystal's structure and ground state.", "In a wide-gap oxide of Ti, V, Nb, Ta, Mo or W, the gap in r²SCAN is typically 0 to 15% below the measured edge of absorption, by our tests."], "caution": "Some of these results are doubtful; see the notes after them.", "structure": {"cell": {"a": 8.552, "c": 5.214}, "sites": [["Ba", "4c", 0.1731, 0.6731, 0], ["Ti", "2a", 0, 0, 0.4596], ["Si", "4c", 0.3719, 0.8719, 0.4831], ["O", "2a", 0, 0, 0.7833], ["O", "2b", 0.5, 0, 0.3673], ["O", "4c", 0.3736, 0.8736, 0.7884], ["O", "8d", 0.0772, 0.2073, 0.3518]], "relaxed_in": "r²SCAN", "starting_structure": "a measured one from the Crystallography Open Database"}, "values": {"host_band_gap_eV": 5.85, "stable_charges": [2, 0, -2], "transition_levels": [{"charges": "+2/0", "above_valence_band_eV": 1.58, "below_conduction_band_eV": 4.27}, {"charges": "0/-2", "above_valence_band_eV": 3.45, "below_conduction_band_eV": 2.4}]}, "ground_state": {"method": "r²SCAN", "program": "our DFT code", "energy_above_hull_meV_per_atom": 0, "magnetic_order": "none"}, "notes_on_the_results": {"notes": ["VASP then ran HSE06 on five of the defect's structures and on the perfect cell, with the atoms held. Those are the states that were stable in r²SCAN or might become so, and the hybrid hasn't tested any other charge. The valence-band top is the perfect cell's highest level, moved by r²SCAN's step from its k-point to the true top, and the gap of 5.8 eV is HSE06's by our DFT code.", "As the Fermi level rises through the gap, the defect's charge goes from +2 to 0, then −2. (+2/0) lies 1.58 eV above the valence-band top and 4.27 eV below the conduction-band bottom. It takes more than one electron at once (negative U), and there the charge +1 lies 0.38 eV higher. (0/−2) lies 3.45 eV above the valence-band top and 2.40 eV below the conduction-band bottom. It takes more than one electron at once (negative U), and there the charge −1 lies 0.84 eV higher.", "Counting from the valence-band top, the study from r²SCAN's energies, in the same gap, has (+2/0) at 1.60 eV; (0/−2) at 3.39 eV.", "At a charge of −2, it has 2 Si at 1.80 Å and 2 Ba at 2.61 to 2.68 Å, and one O atom has moved 0.8 Å away from it. At a charge of 0, it has 1 O at 1.49 Å, and one O atom has moved 0.7 Å away from it. At a charge of +2, with two unpaired electrons and 95% of the atoms' spin on two O, it has 1 O at 1.23 Å, and one Ti atom has moved 1.3 Å away from it.", "At a charge of +2, HSE06 leaves a force of 2.0 eV/Å, net of any in the perfect cell, on an atom, so that state might gain up to some tenths of an eV by relaxing."], "on_the_method": {"known_error": "This sort of defect wasn't checked systematically, but donors' levels deeper than 0.1 eV were 0.3 eV from measured ones on average, and anion vacancies' 0.5 eV."}}, "run_times": {"this_property": ["Our DFT code, r²SCAN single point (26 atoms, 24 k-points): 9 s on 4 vCPUs (Intel Xeon 6975P-C).", "Our DFT code, HSE06 single point with band energies (26 atoms, 16 k-points, bands at 5 k-points): 2.0 min on 16 vCPUs (AMD EPYC).", "Our DFT code, r²SCAN single point with band energies (26 atoms, 54 k-points, bands at 4 k-points): 25 s on 4 vCPUs (Intel Xeon 6975P-C).", "Our DFT code, r²SCAN DFPT Γ-point phonons, permittivity and Born charges with their ground state (26 atoms, 24 k-points, further k-points of its own for the field's response): 98 s on 16 vCPUs (AMD EPYC).", "pydefect, finite-size charge corrections, 21 runs: 2 to 3 s each on 4 vCPUs, summing to 46 s.", "Its runs, timed or not, include those on the perfect crystal, and the semilocal search for the defect's structures."]}}